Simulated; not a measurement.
{"formula": "Ba2InGa2As4", "space_group": "C2/m", "property": "optical response and colour of a metal", "method": {"name": "r²SCAN+rVV10", "program": "dft", "known_error": "In our tests on 21 metals, its reflectance near 633 nm missed the measured one by 4 percentage points in the median, but by 19 to 28 in copper, TiN and AuAl₂, and in an earlier test by 38 in VN."}, "notes": ["The spectrum is that of independent particles, without local fields or spin–orbit coupling. The free electrons' damping isn't calculated, but taken as 0.1 eV. The transitions between bands are smeared by 0.1 eV, and their lifetimes, which would smooth peaks and dips, are left out.", "A reflectance is a flat surface's at normal incidence, and the colour is that of its mirror reflection in daylight. They and ε are means over polarisations. The film is free-standing and has that mean ε, and the sunlight is AM1.5G. The sphere is far smaller than the wavelength, and a value for a range is a mean over photon energy.", "The lowest plasmon is taken as the first energy at which ε₁ rises through zero with an ε₂ under 2, or under 5 if that zero is sharp. The strongest peak of energy loss can lie far higher. Over 8 eV ε₁ often grazes zero, so the plasmon can be many eV wide, and another zero could have counted. Its energy hasn't been tested against measurement."], "structure": {"cell": {"a": 16.157, "b": 4.171, "c": 7.521, "beta": 111.2}, "sites": [["Ba", "4i", 0.1278, 0, 0.5448], ["In", "2a", 0, 0, 0], ["Ga", "4i", 0.3294, 0, 0.018], ["As", "4i", 0.2097, 0, 0.1835], ["As", "4i", 0.482, 0, 0.2432]], "relaxed_in": "r²SCAN+rVV10", "starting_structure": "a calculated one from the Alexandria database"}, "values": {"unscreened_plasma_energy_of_free_electrons_eV": 2.62, "least_unscreened_plasma_energy_over_polarisations_eV": 1.46, "polarisation_of_plasmon_and_onset": "in the direction in which the crystal conducts best", "lowest_plasmon_eV": 12.5, "interband_onset_eV": null, "reflectance_percent": {"450 nm": 43, "550 nm": 38, "633 nm": 36, "650 nm": 35}, "permittivity_at_633_nm": {"ε1": 13, "ε2": 7.1}, "interband_ε2": {"0.5 eV": 8.6, "0.75 eV": 11, "1 eV": 9.9, "1.25 eV": 9.2, "1.5 eV": 5.1, "2 eV": 7.2, "3 eV": 14, "5 eV": 12}, "colour_CIELAB": {"L*": 68, "a*": -1, "b*": -6, "C*": 6}, "sunlight_absorbed_by_an_opaque_piece_percent": 61, "daylight_through_a_10_nm_film_percent": 37, "width_of_hyperbolic_range_eV": 0.19, "absorption_of_a_small_sphere_in_water_um2_per_um3": {"400 to 700 nm": 7.7, "700 to 1350 nm": 5.7}, "mean_interband_ε2_from_800_to_2500_nm": 9.3}, "ground_state": {"method": "r²SCAN+rVV10", "program": "dft", "energy_above_hull_meV_per_atom": 107, "magnetic_order": "none"}, "notes_on_the_results": {"notes": ["The free electrons' plasma energy is 2.62 eV (3.7 along b, 2.2 at 17° from a and 1.5 at 38° from c). The plasmon is given for light polarised in the direction in which the crystal conducts best. That polarisation's ε₁ first rises through zero at 0.87 eV, but with an ε₂ of 5.5 that is too damped to count as a plasmon. The lowest zero that is sharp, or has little loss, is the plasmon at 12.50 eV.", "Up to 8 eV, the mean ε₂ of the transitions between bands has local peaks of 13 at 0.7 eV and 17 at 3.4 eV. For light polarised in the direction in which the crystal conducts best, the ε₂ of the transitions between bands is already over 1 at 0.3 eV, the lowest energy that is looked at, so no onset is given. A clear window, in which it stays under 1 just above the plasmon, is looked for only where the plasmon lies under 5 eV.", "At 633 nm, depending on the polarisation, the reflectance runs from 33 to 37%, a contrast of 4 points.", "Between 0.5 and 5 eV, a small sphere of it in water absorbs with its most prominent peak at 1.32 eV, where its cross-section for each volume is 8.1 μm² per μm³ and ε is 3.2 + 7.9i for the polarisation that absorbs most. By 5 eV that cross-section has risen further, to 46. The sphere's plasmon needs ε₁ near −3.5 and a small ε₂.", "From 0.39 eV to 0.58 eV the crystal is hyperbolic: ε₁ is negative for one polarisation and positive for another, and in both larger in size than ε₂. The loss matters least at 0.52 eV, where ε is −32 + 11i along b and 9.9 + 6.4i at 10° from c. Its lower end is set by the positive ε₁, and just beyond it ε is 11 + 12i nearly perpendicular to the bc plane. Its upper end is set by the positive ε₁, and just beyond it ε is 11 + 12i at 6° from c."]}, "run_times": {"this_property": ["r²SCAN+rVV10 single point with independent-particle optics (9 atoms, 288 k-points, 137 bands, k·p interpolation between the k-points): 66 s on 16 vCPUs (Intel Xeon)."]}}